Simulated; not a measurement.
{"formula": "Cd2ClF3", "space_group": "Cmcm", "property": "relaxed structure and formation energy", "method": {"name": "r²SCAN", "program": "dft", "known_error": "On oxides and halides in our tests, it missed measured formation enthalpies by 0.07 eV per atom and volumes by 1% on average. Its competing phases and elements may have used any of our builds. Put on one zero, their energies agreed within 0.13 meV per atom in nine of ten, but about one magnetic run in fifty ended in another state."}, "notes": ["A learned potential took the relaxation's first steps, and DFT finished it. No distortion of lower symmetry was looked for, except any that an order of spins or orbitals brings, so the crystal may be unstable against one.", "The hull is built from a list of measured and predicted phases of these elements, in the same method. Most of those were relaxed by a learned potential and then loosely by DFT, which in a few left the potential's cell as it was.", "A label such as Cd1 counts that element's sites, in the structure's order.", "The formation energy is relative to hcp Cd, Cl₂ molecules and F₂ molecules.", "Our list of phases has no other structure of this formula, so none was compared.", "The gap of a halide in r²SCAN is typically 25 to 35% too narrow, by our tests."], "values": {"formation_energy_eV_per_atom": -2.16, "energy_above_hull_meV_per_atom": 56, "cohesive_energy_eV_per_atom": 3.17, "band_gap_eV": 3.32, "gap_is_direct": false, "least_direct_gap_eV": 3.53, "density_g_per_cm3": 5.09, "volume_Å3_per_atom": 17.25, "magnetic_order": "none", "dimensions_of_bonding": 3, "is_polar": false, "nearest_neighbours_Å": {"Cd–F": 2.2, "Cd–Cl": 2.52}, "neighbours": {"Cd1": "4 F (2 at 2.23 and 2 at 2.30 Å) and 2 Cl at 2.52 Å [CdF₄Cl₂ octahedron, angles 86 to 94°]", "Cd2": "5 F (1 at 2.20 and 4 at 2.26 Å) and 1 Cl at 2.72 Å [CdF₅Cl octahedron, angles 74 to 102°]", "Cl": "3 Cd (2 at 2.52 and 1 at 2.72 Å)", "F1": "3 Cd (1 at 2.20 and 2 at 2.30 Å)", "F2": "3 Cd (1 at 2.23 and 2 at 2.26 Å)"}, "shortest_distances_of_other_pairs_Å": {"Cd–Cd": 3.52}, "lowest_mixture_of_other_formulas": [{"formula": "CdF2", "space_group": "Fm-3m", "share_of_atoms": 0.75, "formation_energy_eV_per_atom": -2.495, "structure_is_from": "the Materials Project"}, {"formula": "CdCl2", "space_group": "R-3m", "share_of_atoms": 0.25, "formation_energy_eV_per_atom": -1.378, "structure_is_from": "the Materials Project"}], "energy_above_that_mixture_meV_per_atom": 56}, "structure": {"cell": {"a": 7.176, "b": 8.204, "c": 7.032}, "sites": [["Cd", "4a", 0, 0, 0], ["Cd", "4c", 0, 0.4487, 0.25], ["Cl", "4c", 0, 0.7798, 0.25], ["F", "4c", 0, 0.1801, 0.25], ["F", "8e", 0.3113, 0, 0]], "relaxed_in": "r²SCAN", "before_relaxation": {"source": "a calculated one, made by putting other elements into a structure from the Materials Project or the Crystallography Open Database and relaxing it with the learned potential PET-OMat", "space_group": "Cmcm", "cell": {"a": 7.367, "b": 8.284, "c": 7.165}, "sites": [["Cd", "4a", 0, 0, 0], ["Cd", "4c", 0, 0.4537, 0.25], ["Cl", "4c", 0, 0.7845, 0.25], ["F", "4c", 0, 0.1826, 0.25], ["F", "8e", 0.3117, 0, 0]]}}, "notes_on_the_results": {"notes": ["Through its 2 Cl and 4 F, Cd1 shares edges with 2 Cd, and corners with 8 Cd (Cd–F/Cl–Cd 127 to 136°). Through its 1 Cl and 5 F, Cd2 shares edges with 2 Cd, and corners with 8 Cd (Cd–F/Cl–Cd 127 to 136°).", "No moments survive from a start with parallel spins.", "The band gap is indirect, from the zone-boundary point k = (0.5, 0.5, 0) to Γ. The least direct gap lies at Γ. Here k is in the reciprocal axes of the conventional cell."]}, "run_times": {"relaxation_and_ground_state": ["r²SCAN single point, 2 runs (12 atoms): 16 s (192 k-points) and 18 s (60 k-points, spin-polarised) on 4 vCPUs.", "r²SCAN relaxation (12 atoms, 60 k-points, 4 steps): 6 s on 4 vCPUs (AMD EPYC).", "r²SCAN single point with band energies, 2 runs (12 atoms, 60 k-points): 7 s (bands at 9 k-points) and 11 s (bands at 56 k-points) on 4 vCPUs (AMD EPYC).", "Together these used 3.9 vCPU-minutes."]}}